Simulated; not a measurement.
{"formula": "Ba2CuCr2F14", "space_group": "C2/c", "property": "orbital make-up of the electronic states", "method": {"name": "r²SCAN+U (U = 3 eV on Cu and 1 eV on Cr), with Löwdin's projections of the states", "program": "our DFT code", "known_error": "In our tests on eleven compounds of Cr to Ni, VASP's U, which acts on other orbitals than our DFT code's, gave the d states 1 to 9 points more of the valence edge, in one made the lowest empty state another band's, and moved the d states' centre up by up to 0.4 eV and the anion's p down by up to 0.6 in the five where those were compared, while another choice of orbitals often changes a share by 10 to 60% of itself."}, "notes": ["Our DFT code projects the states on free atoms' orbitals, made orthogonal by Löwdin's method, and our own script averages over energy, so counts and shares are approximate.", "A shell's centre is the mean energy of the middle 80% of its filled states, over all its element's atoms, and its marks are the means around their 10% and 90% points. Its count includes its share of the bonds, so a formally empty shell has one too.", "What a shell has below the lowest energy that is counted, as in the 2s bands of N, O and F, is left out, so its count can be short.", "Energies are from the valence-band top, and states are counted down to −12 eV, or −17 for Ba 5p. A shell may have gaps between its marks, so its centre is a mean and needn't be a level. Weight in a distant band can pull a mark far out, and the centre too.", "The U lowers the filled states of the shell that it acts on and raises the empty ones, so these figures depend on its size.", "The shares of the highest filled and the lowest empty state are means over any states that are degenerate with them. Those within 0.3 eV can differ, since a flatter band nearby can outweigh that state.", "The rest of the states lies in shells that aren't named, such as most elements' outer s, or in no orbital, as between the atoms. Most metals' empty p shells aren't projected on, so their neighbours' counts and shares take in part of that weight.", "The empty d shell of Ba is projected on for the shares, and not for the counts.", "The d shell of Ba is wide enough to take in part of the neighbours' states, so its weight in the filled states can be too high.", "These states are calculated without spin–orbit coupling, which would split Ba 5p.", "The remaining notes are on the crystal's structure and ground state.", "In our tests on five chlorides and bromides, the gap in r²SCAN with a U was up to 1.5 eV too narrow. We have tested no fluoride, whose gap may be several eV too narrow.", "r²SCAN+U can choose the wrong magnetic order, or give one to a crystal that really has none."], "caution": "The crystal's structure or ground state is in some doubt; see the notes after the results.", "structure": {"cell": {"a": 14.005, "b": 5.163, "c": 15.011, "beta": 91.64}, "sites": [["Ba", "8f", 0.1776, 0.4498, 0.1226], ["Cu", "4a", 0, 0, 0], ["Cr", "8f", 0.1253, 0.4877, 0.3766], ["F", "8f", 0.008, 0.4362, 0.8407], ["F", "8f", 0.0657, 0.0555, 0.1057], ["F", "8f", 0.0785, 0.3191, 0.4794], ["F", "8f", 0.1389, 0.2001, 0.3143], ["F", "8f", 0.1341, 0.2175, 0.9457], ["F", "8f", 0.1814, 0.3316, 0.7841], ["F", "8f", 0.2462, 0.4315, 0.4253]], "relaxed_in": "r²SCAN+U (U = 3 eV on Cu and 1 eV on Cr)", "starting_structure": "a calculated one from the Materials Project"}, "values": {"filled_shells": {"Ba 5p": {"electrons_per_atom": 6.0, "centre_eV": -9.65, "lower_mark_eV": -9.8, "upper_mark_eV": -8.7}, "Cu 3d": {"electrons_per_atom": 9.1, "centre_eV": -2.33, "lower_mark_eV": -4.7, "upper_mark_eV": -0.4}, "Cr 3d": {"electrons_per_atom": 3.7, "centre_eV": -3.31, "lower_mark_eV": -5.1, "upper_mark_eV": -0.1}, "F 2p": {"electrons_per_atom": 5.6, "centre_eV": -2.93, "lower_mark_eV": -4.8, "upper_mark_eV": -1.0}}, "shares_within_0.3_eV_of_the_valence_band_top_percent": {"F 2p": 50, "Cr 3d": 33, "Cu 3d": 13, "Ba 5d": 1, "the rest": 3}, "shares_within_0.3_eV_of_the_conduction_band_bottom_percent": {"Cr 3d": 68, "F 2p": 27, "Ba 5d": 1, "Cu 3d": 1, "the rest": 4}, "shares_of_the_highest_filled_state_percent": {"F 2p": 51, "Cr 3d": 42, "Cu 3d": 4, "the rest": 3}, "shares_of_the_lowest_empty_state_percent": {"Cr 3d": 68, "F 2p": 27, "Ba 5d": 1, "the rest": 4}}, "ground_state": {"method": "r²SCAN+U", "program": "our DFT code", "energy_above_hull_meV_per_atom": 46, "magnetic_order": "antiferromagnetic", "kind_of_order_is_decided_in_this_method": false}, "notes_on_the_results": {"notes": ["The highest energy at which Ba 5p holds most of the states is −9.48 eV, and the next band begins 3.80 eV above that.", "The remaining notes are on the crystal's structure and ground state.", "The magnetic order is undecided, since the lowest states are too close to rank with confidence.", "The electrons with a U may settle in several states, and this is the lowest that a search found in this cell."]}, "run_times": {"this_property": ["Our DFT code, r²SCAN+U single point with density of states, 2 runs (38 atoms, 75 k-points, 576-point k-mesh for the density of states, spin-polarised): 7.1 to 10 min each on 16 vCPUs (AMD EPYC).", "Of these, the runs added for the analysis of the shells (methods run: r²SCAN+U) used 1.9 vCPU-hours.", "Of these, the runs added for the analysis of the band edges (methods run: r²SCAN+U) used 2.7 vCPU-hours.", "A calculation may also rest on runs that weren't added for it."]}}